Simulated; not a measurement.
{"formula": "Gd4B4O11F2", "space_group": "C2/c", "property": "electric field gradients and quadrupole couplings", "method": {"name": "r²SCAN", "program": "dft", "known_error": "In our tests on 74 crystals, none a known magnet or with a U, 83 quadrupole couplings lay typically 10% from the measured ones, but small ones can be far off, and in four salts with nearly degenerate d orbitals Fe's Mössbauer splittings were mostly 1.6 to 3 times too large."}, "notes": ["The gradients are for atoms at rest. Vzz is the tensor's principal value of largest size. A coupling is the size of eQVzz/h, for the isotope's tabulated quadrupole moment Q (Stone, IAEA, INDC(NDS)-0833, 2021). A site's number counts its element's sites in the structure's order.", "Spin–orbit coupling is left out, which can move the gradients at and beside Gd. In our tests it moved some heavy elements' by next to nothing, and Bi's in Bi₂Se₃ by over half.", "The gradient at Gd1 and Gd2 is less sure than the known error says: in our tests on three metals, Gd's was 0.4 to 1.6 times the measured one.", "The gradients are those of the magnetic state, whose order, uneven filling of the orbitals or slight distortion can give a site a gradient or an asymmetry that the structure's symmetry forbids. Where it makes a site's atoms differ, the largest is given. An NQR line leaves out the hyperfine field of that order, which would split it.", "The remaining notes are on the crystal's structure and ground state.", "The gap in r²SCAN is typically 20 to 30% too narrow, by our tests.", "r²SCAN can choose the wrong magnetic order, or give one to a crystal that really has none."], "caution": "Some of these results are doubtful; see the notes after them.", "values": {"sites": {"Gd1": {"Vzz_1e21_V_per_m2": -17.0, "asymmetry": 0.67, "isotope": "155Gd", "quadrupole_coupling_size_MHz": 523, "highest_NQR_line_MHz": 280}, "Gd2": {"Vzz_1e21_V_per_m2": -15.2, "asymmetry": 0.49, "isotope": "155Gd", "quadrupole_coupling_size_MHz": 466, "highest_NQR_line_MHz": 242}, "B1": {"Vzz_1e21_V_per_m2": -1.02, "asymmetry": 0.98, "isotope": "11B", "quadrupole_coupling_size_MHz": 1.0, "highest_NQR_line_MHz": 0.574}, "B2": {"Vzz_1e21_V_per_m2": 2.77, "asymmetry": 0.21, "Vzz_axis": "at 89° to its shortest bond (to O)", "isotope": "11B", "quadrupole_coupling_size_MHz": 2.72, "highest_NQR_line_MHz": 1.37}, "O1": {"Vzz_1e21_V_per_m2": 7.73, "asymmetry": 0.61, "isotope": "17O", "quadrupole_coupling_size_MHz": 4.79, "highest_NQR_line_MHz": 1.35}, "O2": {"Vzz_1e21_V_per_m2": -5.86, "asymmetry": 0.55, "isotope": "17O", "quadrupole_coupling_size_MHz": 3.63, "highest_NQR_line_MHz": 1.03}, "O3": {"Vzz_1e21_V_per_m2": 7.37, "asymmetry": 0.39, "isotope": "17O", "quadrupole_coupling_size_MHz": 4.56, "highest_NQR_line_MHz": 1.33}, "O4": {"Vzz_1e21_V_per_m2": 5.61, "asymmetry": 0.02, "isotope": "17O", "quadrupole_coupling_size_MHz": 3.47, "highest_NQR_line_MHz": 1.04}, "O5": {"Vzz_1e21_V_per_m2": -5.19, "asymmetry": 0.93, "isotope": "17O", "quadrupole_coupling_size_MHz": 3.21, "highest_NQR_line_MHz": 0.858}, "O6": {"Vzz_1e21_V_per_m2": 5.4, "asymmetry": 0.2, "isotope": "17O", "quadrupole_coupling_size_MHz": 3.34, "highest_NQR_line_MHz": 0.995}, "F": {"Vzz_1e21_V_per_m2": -2.55, "asymmetry": 0.61}}}, "structure": {"cell": {"a": 13.598, "b": 4.638, "c": 13.734, "beta": 91.19}, "sites": [["Gd", "8f", 0.0591, 0.0208, 0.3705], ["Gd", "8f", 0.2202, 0.0181, 0.13], ["B", "8f", 0.0931, 0.4767, 0.214], ["B", "8f", 0.0955, 0.454, 0.5247], ["O", "4e", 0, 0.3467, 0.25], ["O", "8f", 0.0796, 0.1648, 0.535], ["O", "8f", 0.0877, 0.3686, 0.1057], ["O", "8f", 0.0989, 0.2206, 0.7246], ["O", "8f", 0.1144, 0.4402, 0.9343], ["O", "8f", 0.1742, 0.3153, 0.257], ["F", "8f", 0.2305, 0.0247, 0.4232]], "relaxed_in": "r²SCAN", "starting_structure": "a calculated one from the Materials Project"}, "ground_state": {"method": "r²SCAN", "program": "dft", "energy_above_hull_meV_per_atom": 16, "magnetic_order": "antiferromagnetic", "kind_of_order_is_decided_in_this_method": false}, "notes_on_the_results": {"notes": ["By Löwdin's projections, B1's p orbital along the axis of Vzz holds 0.63 electrons, and the two across it 0.59 each on average; B2's p orbital along the axis of Vzz holds 0.52 electrons, and the two across it 0.65 each on average. These counts move charge from anions to cations, so they compare only between sites with like neighbours, and to about 0.03 electron. In our tests an imbalance of under 0.2 electron followed the gradient poorly.", "Where the asymmetry is near 1, Vzz's sign and axis say little.", "The remaining notes are on the crystal's structure and ground state.", "The magnetic order is undecided, since the lowest states are too close to rank with confidence.", "The gap depends on the order: in r²SCAN and on the same k-points, another state, with a net moment of 7.0 μB per formula unit, has a gap that is 0.06 eV narrower."]}, "run_times": {"this_property": ["r²SCAN single point with electric field gradients, with its SCF unconverged (42 atoms, 96 k-points, spin-polarised): 18 min on 16 vCPUs (AMD EPYC).", "r²SCAN single point with electric field gradients (42 atoms, 96 k-points, spin-polarised): 3.8 min on 16 vCPUs (AMD EPYC).", "r²SCAN single point, with its SCF unconverged (42 atoms, 96 k-points, spin-polarised): 22 min on 16 vCPUs (AMD EPYC).", "r²SCAN single point (42 atoms, 96 k-points, spin-polarised): 5.0 min on 32 vCPUs (AMD EPYC).", "Together these used 14 vCPU-hours."]}}